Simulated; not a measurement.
{"formula": "Cs2LiScCl6", "space_group": "R-3m", "property": "point defect", "of": {"defect": "Li vacancy"}, "method": {"name": "r²SCAN+rVV10 supercell at one k-point, searched from several starting structures in PBEsol, corrected for its size, and set against HSE06's band edges", "program": "VASP 6.6.1, with our DFT code for the band edges and the permittivity, and pydefect 0.10.1 for the correction", "known_error": "This sort of defect wasn't checked systematically, but donors' levels deeper than 0.1 eV were 0.4 eV from measured ones on average, and anion vacancies' 0.6 eV, and localised holes were up to 0.8 eV too deep; formation energies were 0.5 eV off for Schottky and Frenkel pairs, nearly all in halides, and a like calculation of neutral oxygen vacancies was 0.8 eV off."}, "notes": ["Charges from +1 to −1 were calculated, in a supercell of 60 atoms whose images lie 12.5 Å apart. There, at one mean-value k-point, away from Γ, VASP relaxed nine defect structures with PBEsol, and then, with r²SCAN+rVV10, the best at each charge that the defect held. A relaxation stops, often at its first step in the second functional, once it is predicted to gain under 4 meV more in the first or 8 meV in the second, and that gain is counted. One that runs out of steps may have up to 50 meV left. The size correction (after Kumagai and Oba) uses a static permittivity of 7.4 to 8.5 by axis.", "The remaining notes are on the crystal's structure and ground state.", "The gap of a halide in r²SCAN+rVV10 is typically 25 to 35% too narrow, by our tests."], "caution": "Some of these results are doubtful; see the notes after them.", "structure": {"cell": {"a": 7.224, "c": 35.647}, "sites": [["Cs", "6c", 0, 0, 0.1261], ["Cs", "6c", 0, 0, 0.2893], ["Li", "6c", 0, 0, 0.4109], ["Sc", "3a", 0, 0, 0], ["Sc", "3b", 0, 0, 0.5], ["Cl", "18h", 0.1588, 0.8412, 0.4583], ["Cl", "18h", 0.1627, 0.8373, 0.0401]], "relaxed_in": "r²SCAN+rVV10", "starting_structure": "a measured one from the Crystallography Open Database"}, "values": {"host_band_gap_eV": 5.41, "stable_charges": [0, -1], "further_charges_may_be_stable": true, "transition_levels": [{"charges": "0/-1", "above_valence_band_eV": 1.43, "below_conduction_band_eV": 3.98, "kind": "hole localised at the defect"}], "formation_energy_with_fermi_level_at_valence_band_top_eV": {"+1": 1.66, "0": 1.15, "-1": 2.58}, "formation_energy_with_fermi_level_in_mid_gap_eV": -0.13, "growth_for_these_energies": {"favours_the_defect": "most", "chemical_potentials_from_elements_at_0_K_eV": {"Li": -3.28}, "in_equilibrium_with": ["Cl₂ gas at 1000 K and 1 bar", "solid Cs₃ScCl₆ from the Materials Project", "solid Cs₃Sc₂Cl₉ from the Materials Project"]}, "opposite_growth": {"chemical_potentials_from_elements_at_0_K_eV": {"Li": -0.57}, "in_equilibrium_with": ["elemental Sc", "solid LiCl from the Materials Project", "solid Cs₃Li₂Cl₅ from the Materials Project"], "adds_to_formation_energy_eV": 2.72}, "unpaired_electrons": {"0": 1, "-1": 0}, "capture_of_a_carrier": {"charge_before": 0, "captures": "electron", "zero_phonon_line_eV": 3.98, "relaxation_energy_eV": 1.66, "mean_phonon_energy_meV": 28, "huang_rhys_factor": 60.0, "classical_barrier_to_nonradiative_capture_eV": 0.81, "emission_peak_if_radiative_eV": 2.32, "emission_width_at_300_K_eV": 0.72}}, "ground_state": {"method": "r²SCAN+rVV10", "program": "our DFT code", "energy_above_hull_meV_per_atom": 0, "magnetic_order": "none"}, "notes_on_the_results": {"notes": ["Aligned by the mean electrostatic potential, HSE06's valence-band top lies 0.57 eV below r²SCAN+rVV10's, and its conduction-band bottom 0.54 eV above r²SCAN+rVV10's, whose gap is 4.31 eV with the supercell's settings. Unless it is said below, a deep level stays put while those edges move, so its depth changes by that edge's shift.", "At the level (0/−1) the hole is localised on a pair of Cl that were 3.61 Å apart. Its energy is taken from the orbital that it empties, in the distorted cell with that orbital filled, since r²SCAN would spread it out, and moves with the valence-band top from r²SCAN to HSE06. It isn't known whether the defect can turn positive, since no starting structure put a second hole into the first one's distortion.", "At a charge of −1, its 6 nearest Cl (at first 2.52 to 2.61 Å away) move about 0.1 Å outwards. At a charge of 0 the defect has the localised hole. It is shared by two Cl, which close from 3.61 to 2.73 Å and hold 48% of its orbital each.", "At a charge of +1 it or the atoms near it can rearrange, but the best such structure that was found misses being stable by 0.52 eV where it comes nearest: its 6 nearest Cl (at first 2.52 to 2.61 Å away) move by up to 0.2 Å outwards and 0.6 Å inwards, and two Cl have formed a bond of 1.99 Å.", "At a charge of 0 the defect can capture an electron from the conduction-band bottom, which frees 3.98 eV. The atoms then move, by 6.7 amu^½ Å in mass-weighted distance, and give 1.66 eV to phonons, so the emission peaks at 2.32 eV. Of that relaxation, 0.32 eV is the correction for the cell's size, mostly for the ions' polarisation beyond it. The motion and its forces are only those within the cell. By the forces that set off that motion, the phonons' mean energy is 28 meV, and so the Huang–Rhys factor is 60. That makes the band 0.51 eV wide at half its height in the cold, and 0.72 eV at 300 K. The two states' parabolas cross 0.81 eV up, which is the classical barrier to capture without light. Any error in HSE06's gap passes into these energies. Stiff modes rule the phonons' mean energy, so the Huang–Rhys factor is a lower bound. The electron is taken from its band's edge, though by this method it first traps itself in this crystal, by 0.75 eV, which would lower the zero-phonon line by as much. In our tests in GaN, this method's emission peaks were 0.15 to 0.9 eV too low.", "By this method a hole also traps itself in the perfect crystal, by 0.81 eV, so no more than the rest of its depth binds it to the defect.", "Cl₂ is taken as no richer than at 1000 K and 1 bar, and all else is at 0 K. With the Fermi level less than 2.83 eV below the conduction-band bottom its energy is below zero, so it would form until it had pushed the Fermi level back.", "HSE06 often makes so wide a gap too narrow, by a few tenths of an eV or, in the widest, by over 2 eV, so levels may lie further from one edge or both than is given, and one just inside the true gap may be missed. The edges' error also passes into the formation energies of charged states, and of those with a shallow or localised carrier."]}, "run_times": {"this_property": ["Our DFT code, r²SCAN single point, 2 runs (20 atoms): 8 s (25 k-points) and 22 s (108 k-points) on 4 vCPUs (AMD EPYC).", "Our DFT code, r²SCAN single point with band energies (20 atoms, 25 k-points, bands at 26 k-points): 11 s on 16 vCPUs (AMD EPYC).", "Our DFT code, r²SCAN single point with band energies (20 atoms, 25 k-points, bands at 3 k-points): 10 s on 4 vCPUs (AMD EPYC).", "Our DFT code, HSE06 single point (20 atoms, 16 k-points): 31 s on 16 vCPUs (AMD EPYC).", "Our DFT code, r²SCAN single point with band energies (20 atoms, 32 k-points, bands at 4 k-points): 24 s on 4 vCPUs (Intel Xeon).", "Our DFT code, r²SCAN DFPT Γ-point phonons, permittivity and Born charges with their ground state (20 atoms, 25 k-points, further k-points of its own for the field's response): 31 s on 16 vCPUs (AMD EPYC).", "pydefect, finite-size charge corrections, 16 runs: 2 to 4 s each on 4 vCPUs (AMD EPYC), summing to 44 s.", "Its runs, timed or not, include those on the perfect crystal, and any on an element, but not those behind its hull of competing phases."]}}